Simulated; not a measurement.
{"formula": "Sc4Zr3O12", "space_group": "P1", "property": "infrared spectrum", "method": {"name": "r²SCAN, from the harmonic vibrations at Γ and the Born charges", "program": "dft", "known_error": "In our tests of r²SCAN on 200 measured infrared and Raman lines of 41 crystals, half of the frequencies were within 1.6% and nine in ten within 7%, soft ones worst, but no intensity was compared with a measurement."}, "notes": ["By symmetry, the optical modes are 111A, seen in both Raman and infrared spectra.", "Only a few kinds of bond are examined in naming a mode's motion, so it may also stretch others.", "The lines are at their harmonic, transverse frequencies. Stability away from Γ wasn't calculated. Intensities are areas, averaged over directions and for a mole of the formula as it's written. A relative one has the largest as 100. Only the main shares of the kinetic energy are given.", "The remaining notes are on the crystal's structure and ground state.", "The gap in r²SCAN is typically 20 to 30% too narrow, by our tests."], "caution": "Some of these results are doubtful; see the notes after them.", "values": {"infrared_active_lines": 111, "strongest_line_cm-1": 370, "its_intensity_km_per_mol": 1683, "total_intensity_km_per_mol": 22645, "highest_polar_longitudinal_frequency_cm-1": 760, "lines": [{"frequency_cm-1": 98, "symmetry": "A", "relative_intensity": 0, "raman_active": true, "kinetic_energy": "Zr 51%, O 28%, Sc 22%"}, {"frequency_cm-1": 102, "symmetry": "A", "relative_intensity": 0, "raman_active": true, "kinetic_energy": "Zr 48%, Sc 29%, O 23%"}, {"frequency_cm-1": 110, "symmetry": "A", "relative_intensity": 0, "raman_active": true, "kinetic_energy": "Zr 50%, Sc 27%, O 23%"}, {"frequency_cm-1": 118, "symmetry": "A", "relative_intensity": 0, "raman_active": true, "kinetic_energy": "Zr 51%, Sc 35%"}, {"frequency_cm-1": 124, "symmetry": "A", "relative_intensity": 3, "raman_active": true, "kinetic_energy": "Zr 51%, O 30%, Sc 19%"}, {"frequency_cm-1": 133, "symmetry": "A", "relative_intensity": 20, "raman_active": true, "kinetic_energy": "Zr 44%, O 39%, Sc 17%"}, {"frequency_cm-1": 134, "symmetry": "A", "relative_intensity": 10, "raman_active": true, "kinetic_energy": "Zr 40%, O 32%, Sc 27%"}, {"frequency_cm-1": 135, "symmetry": "A", "relative_intensity": 20, "raman_active": true, "kinetic_energy": "O 42%, Zr 30%, Sc 28%"}, {"frequency_cm-1": 141, "symmetry": "A", "relative_intensity": 15, "raman_active": true, "kinetic_energy": "Sc 42%, O 36%, Zr 22%"}, {"frequency_cm-1": 143, "symmetry": "A", "relative_intensity": 12, "raman_active": true, "kinetic_energy": "Sc 36%, O 32%, Zr 32%"}, {"frequency_cm-1": 144, "symmetry": "A", "relative_intensity": 7, "raman_active": true, "kinetic_energy": "Sc 40%, Zr 34%, O 26%"}, {"frequency_cm-1": 149, "symmetry": "A", "relative_intensity": 2, "raman_active": true, "kinetic_energy": "Sc 40%, Zr 37%, O 23%"}, {"frequency_cm-1": 157, "symmetry": "A", "relative_intensity": 3, "raman_active": true, "kinetic_energy": "O 59%, Zr 25%, Sc 16%"}, {"frequency_cm-1": 160, "symmetry": "A", "relative_intensity": 5, "raman_active": true, "kinetic_energy": "Sc 36%, Zr 33%, O 31%"}, {"frequency_cm-1": 167, "symmetry": "A", "relative_intensity": 7, "raman_active": true, "kinetic_energy": "Zr 36%, O 34%, Sc 30%"}, {"frequency_cm-1": 175, "symmetry": "A", "relative_intensity": 2, "raman_active": true, "kinetic_energy": "Zr 38%, Sc 36%, O 26%"}, {"frequency_cm-1": 179, "symmetry": "A", "relative_intensity": 5, "raman_active": true, "kinetic_energy": "Zr 50%, O 28%, Sc 22%"}, {"frequency_cm-1": 183, "symmetry": "A", "relative_intensity": 1, "raman_active": true, "kinetic_energy": "Zr 47%, Sc 29%, O 24%"}, {"frequency_cm-1": 187, "symmetry": "A", "relative_intensity": 7, "raman_active": true, "kinetic_energy": "Zr 42%, Sc 32%, O 27%"}, {"frequency_cm-1": 189, "symmetry": "A", "relative_intensity": 0, "raman_active": true, "kinetic_energy": "Zr 40%, Sc 32%, O 28%"}, {"frequency_cm-1": 190, "symmetry": "A", "relative_intensity": 3, "raman_active": true, "kinetic_energy": "Sc 41%, Zr 40%, O 19%"}, {"frequency_cm-1": 195, "symmetry": "A", "relative_intensity": 1, "raman_active": true, "kinetic_energy": "Sc 52%, O 27%, Zr 22%"}, {"frequency_cm-1": 204, "symmetry": "A", "relative_intensity": 6, "raman_active": true, "kinetic_energy": "Sc 46%, Zr 33%, O 21%"}, {"frequency_cm-1": 209, "symmetry": "A", "relative_intensity": 0, "raman_active": true, "kinetic_energy": "Sc 51%, Zr 25%, O 24%"}, {"frequency_cm-1": 224, "symmetry": "A", "relative_intensity": 1, "raman_active": true, "kinetic_energy": "O 49%, Zr 31%, Sc 20%"}, {"frequency_cm-1": 229, "symmetry": "A", "relative_intensity": 7, "raman_active": true, "kinetic_energy": "Zr 41%, Sc 31%, O 27%"}, {"frequency_cm-1": 235, "symmetry": "A", "relative_intensity": 0, "raman_active": true, "kinetic_energy": "Sc 42%, O 32%, Zr 25%"}, {"frequency_cm-1": 237, "symmetry": "A", "relative_intensity": 3, "raman_active": true, "kinetic_energy": "Sc 43%, Zr 33%, O 24%"}, {"frequency_cm-1": 242, "symmetry": "A", "relative_intensity": 3, "raman_active": true, "kinetic_energy": "Sc 62%, O 28%"}, {"frequency_cm-1": 249, "symmetry": "A", "relative_intensity": 34, "raman_active": true, "kinetic_energy": "Sc 48%, Zr 28%, O 23%"}, {"frequency_cm-1": 252, "symmetry": "A", "relative_intensity": 30, "raman_active": true, "kinetic_energy": "O 41%, Zr 30%, Sc 28%"}, {"frequency_cm-1": 255, "symmetry": "A", "relative_intensity": 29, "raman_active": true, "kinetic_energy": "Sc 45%, O 28%, Zr 27%"}, {"frequency_cm-1": 256, "symmetry": "A", "relative_intensity": 5, "raman_active": true, "kinetic_energy": "Sc 64%, O 22%"}, {"frequency_cm-1": 263, "symmetry": "A", "relative_intensity": 10, "raman_active": true, "kinetic_energy": "O 58%, Sc 25%, Zr 17%"}, {"frequency_cm-1": 277, "symmetry": "A", "relative_intensity": 0, "raman_active": true, "kinetic_energy": "O 53%, Sc 33%"}, {"frequency_cm-1": 289, "symmetry": "A", "relative_intensity": 2, "raman_active": true, "kinetic_energy": "O 58%, Sc 35%", "motion": "stretches Sc–O"}, {"frequency_cm-1": 290, "symmetry": "A", "relative_intensity": 2, "raman_active": true, "kinetic_energy": "O 58%, Sc 32%", "motion": "stretches Sc–O"}, {"frequency_cm-1": 293, "symmetry": "A", "relative_intensity": 5, "raman_active": true, "kinetic_energy": "O 61%, Sc 25%", "motion": "stretches Sc–O"}, {"frequency_cm-1": 297, "symmetry": "A", "relative_intensity": 0, "raman_active": true, "kinetic_energy": "O 50%, Sc 35%", "motion": "stretches Sc–O"}, {"frequency_cm-1": 302, "symmetry": "A", "relative_intensity": 58, "raman_active": true, "kinetic_energy": "O 52%, Zr 25%, Sc 22%"}, {"frequency_cm-1": 307, "symmetry": "A", "relative_intensity": 86, "raman_active": true, "kinetic_energy": "O 53%, Sc 40%", "motion": "stretches Sc–O"}, {"frequency_cm-1": 308, "symmetry": "A", "relative_intensity": 17, "raman_active": true, "kinetic_energy": "O 54%, Sc 32%"}, {"frequency_cm-1": 314, "symmetry": "A", "relative_intensity": 1, "raman_active": true, "kinetic_energy": "O 53%, Sc 33%"}, {"frequency_cm-1": 319, "symmetry": "A", "relative_intensity": 10, "raman_active": true, "kinetic_energy": "O 64%, Sc 21%"}, {"frequency_cm-1": 323, "symmetry": "A", "relative_intensity": 6, "raman_active": true, "kinetic_energy": "O 63%, Sc 26%", "motion": "stretches Sc–O"}, {"frequency_cm-1": 328, "symmetry": "A", "relative_intensity": 4, "raman_active": true, "kinetic_energy": "O 75%, Sc 18%", "motion": "stretches Sc–O"}, {"frequency_cm-1": 333, "symmetry": "A", "relative_intensity": 1, "raman_active": true, "kinetic_energy": "O 44%, Sc 41%"}, {"frequency_cm-1": 336, "symmetry": "A", "relative_intensity": 25, "raman_active": true, "kinetic_energy": "O 43%, Sc 37%, Zr 20%", "motion": "stretches Sc–O"}, {"frequency_cm-1": 339, "symmetry": "A", "relative_intensity": 28, "raman_active": true, "kinetic_energy": "O 46%, Sc 36%, Zr 18%", "motion": "stretches Sc–O"}, {"frequency_cm-1": 339, "symmetry": "A", "relative_intensity": 16, "raman_active": true, "kinetic_energy": "O 68%, Sc 20%", "motion": "stretches Sc–O"}, {"frequency_cm-1": 342, "symmetry": "A", "relative_intensity": 6, "raman_active": true, "kinetic_energy": "O 50%, Sc 37%", "motion": "stretches Sc–O"}, {"frequency_cm-1": 347, "symmetry": "A", "relative_intensity": 6, "raman_active": true, "kinetic_energy": "O 75%, Sc 20%", "motion": "stretches Sc–O"}, {"frequency_cm-1": 351, "symmetry": "A", "relative_intensity": 3, "raman_active": true, "kinetic_energy": "O 72%, Sc 23%", "motion": "stretches Sc–O"}, {"frequency_cm-1": 354, "symmetry": "A", "relative_intensity": 6, "raman_active": true, "kinetic_energy": "O 56%, Sc 38%", "motion": "stretches Sc–O"}, {"frequency_cm-1": 356, "symmetry": "A", "relative_intensity": 8, "raman_active": true, "kinetic_energy": "O 70%, Sc 20%"}, {"frequency_cm-1": 361, "symmetry": "A", "relative_intensity": 7, "raman_active": true, "kinetic_energy": "O 61%, Sc 31%", "motion": "stretches Sc–O"}, {"frequency_cm-1": 362, "symmetry": "A", "relative_intensity": 2, "raman_active": true, "kinetic_energy": "O 54%, Sc 36%", "motion": "stretches Sc–O"}, {"frequency_cm-1": 368, "symmetry": "A", "relative_intensity": 34, "raman_active": true, "kinetic_energy": "O 61%, Sc 27%", "motion": "stretches Sc–O"}, {"frequency_cm-1": 370, "symmetry": "A", "relative_intensity": 100, "raman_active": true, "kinetic_energy": "O 62%, Sc 24%"}, {"frequency_cm-1": 374, "symmetry": "A", "relative_intensity": 92, "raman_active": true, "kinetic_energy": "O 67%, Sc 20%"}, {"frequency_cm-1": 376, "symmetry": "A", "relative_intensity": 12, "raman_active": true, "kinetic_energy": "O 61%, Sc 28%", "motion": "stretches Sc–O"}, {"frequency_cm-1": 386, "symmetry": "A", "relative_intensity": 24, "raman_active": true, "kinetic_energy": "O 61%, Sc 27%", "motion": "stretches Sc–O"}, {"frequency_cm-1": 391, "symmetry": "A", "relative_intensity": 39, "raman_active": true, "kinetic_energy": "O 78%, Sc 16%", "motion": "stretches Sc–O and Zr–O"}, {"frequency_cm-1": 392, "symmetry": "A", "relative_intensity": 57, "raman_active": true, "kinetic_energy": "O 75%, Sc 16%", "motion": "stretches Sc–O"}, {"frequency_cm-1": 395, "symmetry": "A", "relative_intensity": 15, "raman_active": true, "kinetic_energy": "O 72%, Sc 21%", "motion": "stretches Sc–O"}, {"frequency_cm-1": 399, "symmetry": "A", "relative_intensity": 70, "raman_active": true, "kinetic_energy": "O 73%, Sc 17%", "motion": "stretches Sc–O"}, {"frequency_cm-1": 401, "symmetry": "A", "relative_intensity": 74, "raman_active": true, "kinetic_energy": "O 68%, Sc 25%", "motion": "stretches Sc–O and Zr–O"}, {"frequency_cm-1": 405, "symmetry": "A", "relative_intensity": 21, "raman_active": true, "kinetic_energy": "O 66%, Sc 25%"}, {"frequency_cm-1": 410, "symmetry": "A", "relative_intensity": 22, "raman_active": true, "kinetic_energy": "O 79%, Sc 15%", "motion": "stretches Sc–O and Zr–O"}, {"frequency_cm-1": 417, "symmetry": "A", "relative_intensity": 16, "raman_active": true, "kinetic_energy": "O 81%", "motion": "stretches Sc–O"}, {"frequency_cm-1": 422, "symmetry": "A", "relative_intensity": 11, "raman_active": true, "kinetic_energy": "O 91%", "motion": "stretches Sc–O"}, {"frequency_cm-1": 427, "symmetry": "A", "relative_intensity": 44, "raman_active": true, "kinetic_energy": "O 89%", "motion": "stretches Sc–O and Zr–O"}, {"frequency_cm-1": 429, "symmetry": "A", "relative_intensity": 2, "raman_active": true, "kinetic_energy": "O 89%"}, {"frequency_cm-1": 431, "symmetry": "A", "relative_intensity": 7, "raman_active": true, "kinetic_energy": "O 85%", "motion": "stretches Sc–O"}, {"frequency_cm-1": 435, "symmetry": "A", "relative_intensity": 7, "raman_active": true, "kinetic_energy": "O 86%"}, {"frequency_cm-1": 437, "symmetry": "A", "relative_intensity": 24, "raman_active": true, "kinetic_energy": "O 88%", "motion": "stretches Sc–O and Zr–O"}, {"frequency_cm-1": 438, "symmetry": "A", "relative_intensity": 13, "raman_active": true, "kinetic_energy": "O 91%"}, {"frequency_cm-1": 452, "symmetry": "A", "relative_intensity": 2, "raman_active": true, "kinetic_energy": "O 89%", "motion": "stretches Sc–O"}, {"frequency_cm-1": 454, "symmetry": "A", "relative_intensity": 2, "raman_active": true, "kinetic_energy": "O 87%", "motion": "stretches Sc–O"}, {"frequency_cm-1": 468, "symmetry": "A", "relative_intensity": 4, "raman_active": true, "kinetic_energy": "O 92%", "motion": "stretches Sc–O and Zr–O"}, {"frequency_cm-1": 478, "symmetry": "A", "relative_intensity": 2, "raman_active": true, "kinetic_energy": "O 92%", "motion": "stretches Sc–O"}, {"frequency_cm-1": 486, "symmetry": "A", "relative_intensity": 3, "raman_active": true, "kinetic_energy": "O 94%", "motion": "stretches Sc–O and Zr–O"}, {"frequency_cm-1": 493, "symmetry": "A", "relative_intensity": 4, "raman_active": true, "kinetic_energy": "O 92%", "motion": "stretches Zr–O and Sc–O"}, {"frequency_cm-1": 497, "symmetry": "A", "relative_intensity": 1, "raman_active": true, "kinetic_energy": "O 95%", "motion": "stretches Sc–O and Zr–O"}, {"frequency_cm-1": 499, "symmetry": "A", "relative_intensity": 0, "raman_active": true, "kinetic_energy": "O 94%", "motion": "stretches Sc–O and Zr–O"}, {"frequency_cm-1": 509, "symmetry": "A", "relative_intensity": 4, "raman_active": true, "kinetic_energy": "O 96%", "motion": "stretches Zr–O"}, {"frequency_cm-1": 518, "symmetry": "A", "relative_intensity": 2, "raman_active": true, "kinetic_energy": "O 91%", "motion": "stretches Sc–O and Zr–O"}, {"frequency_cm-1": 521, "symmetry": "A", "relative_intensity": 1, "raman_active": true, "kinetic_energy": "O 97%", "motion": "stretches Sc–O and Zr–O"}, {"frequency_cm-1": 529, "symmetry": "A", "relative_intensity": 2, "raman_active": true, "kinetic_energy": "O 98%", "motion": "stretches Zr–O and Sc–O"}, {"frequency_cm-1": 539, "symmetry": "A", "relative_intensity": 2, "raman_active": true, "kinetic_energy": "O 98%", "motion": "stretches Sc–O and Zr–O"}, {"frequency_cm-1": 541, "symmetry": "A", "relative_intensity": 1, "raman_active": true, "kinetic_energy": "O 98%", "motion": "stretches Zr–O and Sc–O"}, {"frequency_cm-1": 543, "symmetry": "A", "relative_intensity": 3, "raman_active": true, "kinetic_energy": "O 98%", "motion": "stretches Zr–O and Sc–O"}, {"frequency_cm-1": 552, "symmetry": "A", "relative_intensity": 0, "raman_active": true, "kinetic_energy": "O 98%", "motion": "stretches Zr–O and Sc–O"}, {"frequency_cm-1": 556, "symmetry": "A", "relative_intensity": 2, "raman_active": true, "kinetic_energy": "O 98%", "motion": "stretches Zr–O and Sc–O"}, {"frequency_cm-1": 561, "symmetry": "A", "relative_intensity": 0, "raman_active": true, "kinetic_energy": "O 98%", "motion": "stretches Zr–O"}, {"frequency_cm-1": 569, "symmetry": "A", "relative_intensity": 3, "raman_active": true, "kinetic_energy": "O 97%", "motion": "stretches Zr–O"}, {"frequency_cm-1": 574, "symmetry": "A", "relative_intensity": 0, "raman_active": true, "kinetic_energy": "O 99%", "motion": "stretches Zr–O"}, {"frequency_cm-1": 580, "symmetry": "A", "relative_intensity": 1, "raman_active": true, "kinetic_energy": "O 99%", "motion": "stretches Zr–O"}, {"frequency_cm-1": 591, "symmetry": "A", "relative_intensity": 4, "raman_active": true, "kinetic_energy": "O 96%", "motion": "stretches Zr–O and Sc–O"}, {"frequency_cm-1": 592, "symmetry": "A", "relative_intensity": 13, "raman_active": true, "kinetic_energy": "O 97%", "motion": "stretches Sc–O and Zr–O"}, {"frequency_cm-1": 612, "symmetry": "A", "relative_intensity": 2, "raman_active": true, "kinetic_energy": "O 96%", "motion": "stretches Sc–O"}, {"frequency_cm-1": 622, "symmetry": "A", "relative_intensity": 16, "raman_active": true, "kinetic_energy": "O 95%", "motion": "stretches Sc–O"}, {"frequency_cm-1": 627, "symmetry": "A", "relative_intensity": 15, "raman_active": true, "kinetic_energy": "O 95%", "motion": "stretches Sc–O"}, {"frequency_cm-1": 649, "symmetry": "A", "relative_intensity": 5, "raman_active": true, "kinetic_energy": "O 92%", "motion": "stretches Zr–O and Sc–O"}, {"frequency_cm-1": 660, "symmetry": "A", "relative_intensity": 1, "raman_active": true, "kinetic_energy": "O 95%", "motion": "stretches Sc–O and Zr–O"}, {"frequency_cm-1": 668, "symmetry": "A", "relative_intensity": 0, "raman_active": true, "kinetic_energy": "O 94%", "motion": "stretches Sc–O"}, {"frequency_cm-1": 692, "symmetry": "A", "relative_intensity": 0, "raman_active": true, "kinetic_energy": "O 97%", "motion": "stretches Zr–O"}, {"frequency_cm-1": 695, "symmetry": "A", "relative_intensity": 2, "raman_active": true, "kinetic_energy": "O 90%", "motion": "stretches Zr–O"}, {"frequency_cm-1": 712, "symmetry": "A", "relative_intensity": 2, "raman_active": true, "kinetic_energy": "O 90%", "motion": "stretches Zr–O"}, {"frequency_cm-1": 734, "symmetry": "A", "relative_intensity": 0, "raman_active": true, "kinetic_energy": "O 97%", "motion": "stretches Zr–O"}, {"frequency_cm-1": 759, "symmetry": "A", "relative_intensity": 0, "raman_active": true, "kinetic_energy": "O 94%", "motion": "stretches Zr–O"}]}, "structure": {"cell": {"a": 6.148, "b": 6.172, "c": 12.327, "alpha": 99.58, "beta": 99.46, "gamma": 99.53}, "sites": [["Sc", "1a", 0, 0, 0], ["Sc", "1a", -0.0036, 1.0004, 0.4964], ["Sc", "1a", 0.2786, 0.214, 0.3143], ["Sc", "1a", 0.4565, 0.7519, 0.9606], ["Sc", "1a", 0.5304, 0.2878, 0.0876], ["Sc", "1a", 0.5275, 0.2788, 0.5841], ["Sc", "1a", 0.7449, 0.9214, 0.7268], ["Sc", "1a", 0.816, 0.4629, 0.3524], ["Zr", "1a", 0.1322, 0.5998, 0.6533], ["Zr", "1a", 0.1349, 0.6007, 0.1558], ["Zr", "1a", 0.2754, 0.2128, 0.8136], ["Zr", "1a", 0.4465, 0.7428, 0.4632], ["Zr", "1a", 0.7478, 0.9195, 0.2256], ["Zr", "1a", 0.8236, 0.4719, 0.8517], ["O", "1a", 0.0364, 0.6647, 0.9961], ["O", "1a", 0.0547, 0.667, 0.4943], ["O", "1a", 0.0765, 0.9292, 0.2027], ["O", "1a", 0.08, 0.9204, 0.7092], ["O", "1a", 0.1988, 0.286, 0.1084], ["O", "1a", 0.1977, 0.2773, 0.617], ["O", "1a", 0.2158, 0.5406, 0.8192], ["O", "1a", 0.2352, 0.5471, 0.3163], ["O", "1a", 0.3167, 0.0249, 0.4445], ["O", "1a", 0.3166, 0.0271, 0.9418], ["O", "1a", 0.4545, 0.7101, 0.1262], ["O", "1a", 0.4558, 0.7009, 0.6283], ["O", "1a", 0.5606, 0.1808, 0.2462], ["O", "1a", 0.5592, 0.1841, 0.7476], ["O", "1a", 0.559, 0.4283, 0.4488], ["O", "1a", 0.5593, 0.4272, 0.9443], ["O", "1a", 0.707, 0.7851, 0.3674], ["O", "1a", 0.7129, 0.7837, 0.8648], ["O", "1a", 0.7196, 0.0301, 0.0673], ["O", "1a", 0.7156, 0.0203, 0.5669], ["O", "1a", 0.811, 0.5082, 0.6855], ["O", "1a", 0.81, 0.5276, 0.1884], ["O", "1a", 0.9563, 0.1883, 0.8686], ["O", "1a", 0.957, 0.1844, 0.3671]], "relaxed_in": "r²SCAN", "starting_structure": "a calculated one from the Materials Project"}, "ground_state": {"method": "r²SCAN", "program": "dft", "energy_above_hull_meV_per_atom": 20, "magnetic_order": "none"}, "notes_on_the_results": {"notes": ["The second strongest line, at 374 cm⁻¹, is 92% as strong as the strongest, so a small error could make them change places.", "The Born charges, as means over directions and each element's atoms, are 3.88 for Sc, 5.31 for Zr and −2.62 for O. A line's dipole needn't follow from the mean Born charges, since their principal values run from 4.25 to 6.39 for Zr and from −3.89 to −1.62 for O."]}, "run_times": {"this_property": ["r²SCAN DFPT Γ-point phonons, permittivity and Born charges with their ground state (38 atoms, 24 k-points, further k-points of its own for the field's response): 4.7 min on 16 vCPUs (Intel Xeon)."]}}